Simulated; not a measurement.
{"formula": "Ba2MgHfSe5", "space_group": "Cmc2_1", "property": "refractive index and optical absorption", "method": {"name": "r²SCAN+rVV10 by independent particles, moved to HSE06's gap, without excitons, local fields, phonons or spin–orbit coupling", "program": "dft", "known_error": "In our tests on 54 crystals with direct gaps over 1.2 eV, it missed the refractive index measured below the gap by 3% on average, while Abbe numbers were about a quarter too high, and absorption near the edge was often only half the measured."}, "notes": ["The onsets share the error of HSE06's gap. In our tests on 150 semiconductors to which it gave 1 to 4 eV, HSE06 missed the measured gap by 0.3 eV on average, and was up to about 1 eV too narrow in ionic ones.", "The remaining notes are on the crystal's structure and ground state.", "The gap in r²SCAN+rVV10 is typically 20 to 30% too narrow, by our tests.", "With spin–orbit coupling a gap in r²SCAN+rVV10 is usually too narrow, so it needn't be nearer the real one than the gap without."], "caution": "Some of these results are doubtful; see the notes after them.", "structure": {"cell": {"a": 4.162, "b": 18.431, "c": 13.273}, "sites": [["Ba", "4a", 0, 0.1082, 0], ["Ba", "4a", 0, 0.1298, 0.3763], ["Mg", "4a", 0, 0.443, 0.2364], ["Hf", "4a", 0, 0.2113, 0.6659], ["Se", "4a", 0, 0.0653, 0.629], ["Se", "4a", 0, 0.2828, 0.0333], ["Se", "4a", 0, 0.3051, 0.3032], ["Se", "4a", 0, 0.3513, 0.6833], ["Se", "4a", 0, 0.4979, 0.9041]], "relaxed_in": "r²SCAN+rVV10", "starting_structure": "a calculated one from the Alexandria database"}, "values": {"refractive_index_at_long_wavelengths": 2.5, "electronic_permittivity": 6.27, "refractive_index_at_589_nm": 2.77, "refractive_index_at_589_nm_by_polarisation": {"along a": 2.94, "along b": 2.78, "along c": 2.6}, "birefringence_at_long_wavelengths": 0.157, "birefringence_at_589_nm": 0.334, "abbe_number": null, "onset_of_direct_absorption_at_1_per_μm_eV": 2.04, "onset_above_band_gap_eV": 0.41, "onset_of_direct_absorption_at_10_per_μm_eV": 3.2, "direct_absorption_at_589_nm_per_μm": 1.8, "efficiency_of_an_ideal_solar_cell_0.5_μm_thick_by_direct_absorption_percent": 16.9}, "ground_state": {"method": "r²SCAN+rVV10", "program": "dft", "energy_above_hull_meV_per_atom": 45, "magnetic_order": "none"}, "notes_on_the_results": {"notes": ["Every transition is moved up by 0.47 eV, which makes the least direct gap 1.72 eV, as in HSE06. The band gap in HSE06 is 1.63 eV, and without phonons nothing is absorbed between the two.", "The transition across r²SCAN+rVV10's least direct gap, at Γ, is weak: its Kane energy 2|p|²/m is 0.01 eV, as a mean over polarisations (0.00 along a, 0.00 along b and 0.03 along c). The first transition at that point whose mean Kane energy is 1 eV or more lies 1.23 eV higher.", "Direct absorption that is under 1 per μm, but can still matter in a thick piece, begins at the least direct gap of 1.72 eV.", "Some polarisation reaches 1 per μm at 2.01 eV, and at 2.83 eV all of them do, a spread of 0.83 eV. By axis, it is first reached at 2.01 eV along a, 2.83 eV along b and 2.38 eV along c.", "Up to 9 eV, the mean ε₂, smoothed by 0.1 eV, has peaks of 0.85 at 2.6 eV, 7.6 at 3.5 eV and 8.8 at 6.9 eV.", "Light of 589 nm lies above the direct gap, so the index there is the real part of a complex one, which we haven't tested and which can change fast with the wavelength. The mean index rises by 0.1299 from 656 to 486 nm, for an Abbe number of 13.6, which doesn't count, since the crystal absorbs at or near those wavelengths.", "Sunlight (AM1.5G) offers 24.5 mA/cm² above the band gap of 1.63 eV, of which a film 500 nm thick on a mirror, with no reflection at its front, absorbs 13.9 by direct transitions. With only the radiative loss of a perfect absorber with that gap, a film's efficiency would be 16.9%.", "Spin–orbit coupling, which is left out, narrows the least direct gap by 0.13 eV, and may move the onsets by as much.", "The remaining notes are on the crystal's structure and ground state.", "The ground state's band edges weren't searched for again with spin–orbit coupling, so its gap with that may be too wide."]}, "run_times": {"this_property": ["HSE06 single point with band energies (18 atoms, 40 k-points, bands at 2 k-points): 61 s on 32 vCPUs (AMD EPYC).", "r²SCAN+rVV10 single point with independent-particle optics (18 atoms, 40 k-points, 20-point k-mesh for the optics, 257 bands, k·p interpolation between the k-points): 3.3 min on 4 vCPUs (AMD EPYC).", "r²SCAN+rVV10 single point with independent-particle optics (18 atoms, 40 k-points, 1 k-point for the optics, 58 empty bands): 1.8 min on 4 vCPUs (AMD EPYC).", "Together these used 53 vCPU-minutes."]}}